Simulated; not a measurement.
{"formula": "LiMgAuSn", "space_group": "F-43m", "property": "surface energy and work function", "of": {"face": "(1 1 1)", "terminations": ["Li, with Sn at 0.96 Å beneath it as cut", "Mg, with Au at 0.96 Å beneath it as cut"]}, "method": {"name": "r²SCAN on a slab", "program": "dft", "known_error": "In our r²SCAN tests, work functions were 0.2 eV too low on average and up to 0.7 (37 faces of 16 crystals), and five elements' mean surface energies within 21% of measurement; compounds' are untested."}, "notes": ["The surface stress is rough: in our test on one face of a metal, it went from 0.8 to 1.9 N/m with the mesh and the thickness.", "The cut breaks 15.8 Li–Au (3.31 Å), 15.8 Li–Mg (2.87 Å), 15.8 Mg–Sn (3.31 Å), 5.3 Au–Sn (2.87 Å), 5.3 Li–Sn (2.87 Å) and 5.3 Mg–Au (2.87 Å) bonds per nm², for the two new faces together.", "The slab's two sides differ, so its energy and stress are their means, and any pair of numbers is in the order of the terminations.", "The slab is bare and stoichiometric. A learned potential (PET-OMat) chose its cut and starting positions, from which r²SCAN relaxed it, with its middle held. A reconstruction may have been missed, and no other thickness was tried.", "The values leave out spin–orbit coupling."], "structure": {"cell": {"a": 6.626}, "sites": [["Li", "4a", 0, 0, 0], ["Mg", "4c", 0.25, 0.25, 0.25], ["Au", "4b", 0.5, 0.5, 0.5], ["Sn", "4d", 0.75, 0.75, 0.75]], "relaxed_in": "r²SCAN", "starting_structure": "a calculated one from the Materials Project", "slab": {"atoms": 16, "thickness_A": 15.3, "surface_cell": {"a": 4.68, "b": 4.68, "gamma": 120.0}}}, "values": {"mean_surface_energy_J_per_m2": 0.55, "work_function_eV": [2.89, 3.5], "mean_tensile_surface_stress_averaged_over_directions_N_per_m": 2.6, "outer_atoms_move_out_from_slab_middle_A": [{"Li": 0.22}, {"Mg": 0.0}]}, "ground_state": {"method": "r²SCAN", "program": "dft", "energy_above_hull_meV_per_atom": 72, "magnetic_order": "none"}, "notes_on_the_results": {"notes": ["Another cut of this face gives 0.57 J/m², as the mean of its two sides."]}, "run_times": {"this_property": ["The learned potential PET-OMat, first guess at the structure, which DFT may not use (4 atoms): 9 s on 4 vCPUs (AMD EPYC).", "The learned potential PET-OMat, screening and relaxations of candidate slabs, 3 runs (at most 112 atoms): from 36 s (1 face) to 2.6 min (8 faces) on 16 vCPUs, summing to 4.5 min.", "r²SCAN relaxation in a fixed cell, 6 runs (cell with vacuum): from 15 s (16 atoms, 64 k-points, 5 steps) to 3.4 min (56 atoms, 20 k-points, 6 steps) on 16 vCPUs, summing to 8.1 min.", "r²SCAN single point, 8 runs: from 34 s (8 atoms, 1,386 k-points) to 1.9 min (28 atoms, 84 k-points, cell with vacuum) on 16 vCPUs, summing to 8.6 min.", "r²SCAN single point, 4 runs: from 32 s (16 atoms, 144 k-points, cell with vacuum) to 70 s (8 atoms, 1,620 k-points) on 4 vCPUs (AMD EPYC), summing to 3.4 min.", "Together these used 5.9 vCPU-hours.", "These runs were for 6 cuts of its faces together."]}}